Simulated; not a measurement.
{"formula": "C12H8N2O9P2VZn2", "space_group": "P-1", "property": "electric field gradients and quadrupole couplings", "method": {"name": "r²SCAN+rVV10", "program": "dft", "known_error": "In our tests on 74 crystals, none a known magnet or with a U, 83 quadrupole couplings lay typically 10% from the measured ones, but small ones can be far off, and in four salts with nearly degenerate d orbitals Fe's Mössbauer splittings were mostly 1.6 to 3 times too large."}, "notes": ["The gradients are for atoms at rest. Vzz is the tensor's principal value of largest size. A coupling is the size of eQVzz/h, for the isotope's tabulated quadrupole moment Q (Stone, IAEA, INDC(NDS)-0833, 2021). A site's number counts its element's sites in the structure's order.", "The gradients are those of the magnetic state, whose order, uneven filling of the orbitals or slight distortion can give a site a gradient or an asymmetry that the structure's symmetry forbids. Where it makes a site's atoms differ, the largest is given. An NQR line leaves out the hyperfine field of that order, which would split it.", "Our tests had no ²H, and no ¹⁴N in a molecule. Where water or a CH₃, NH₃ or NH₄ group turns, a measured coupling is an average, and can be far smaller.", "The remaining notes are on the crystal's structure and ground state.", "Without a U, the gap in r²SCAN+rVV10 of a compound with moments on an open d shell can be several times too narrow.", "r²SCAN+rVV10 can choose the wrong magnetic order, or give one to a crystal that really has none."], "caution": "Some of these results are doubtful; see the notes after them.", "structure": {"cell": {"a": 7.882, "b": 9.039, "c": 11.683, "alpha": 82.07, "beta": 72.02, "gamma": 75.22}, "sites": [["N", "2i", 0.0786, 0.2731, 0.3408], ["N", "2i", 0.1328, 0.4566, 0.7087], ["H", "2i", 0.0295, 0.099, 0.6682], ["H", "2i", 0.1928, 0.2775, 0.8293], ["H", "2i", 0.2392, 0.6808, 0.2598], ["H", "2i", 0.2801, 0.9783, 0.4966], ["H", "2i", 0.2994, 0.0935, 0.2869], ["H", "2i", 0.4424, 0.4395, 0.3067], ["H", "2i", 0.4573, 0.1321, 0.6789], ["H", "2i", 0.4706, 0.7644, 0.5386], ["Zn", "2i", 0.0651, 0.3809, 0.1761], ["Zn", "2i", 0.4773, 0.2469, 0.9663], ["V", "2i", 0.2221, 0.8647, 0.8462], ["C", "2i", 0.0439, 0.1487, 0.5766], ["C", "2i", 0.0542, 0.6562, 0.5663], ["C", "2i", 0.079, 0.7151, 0.4454], ["C", "2i", 0.1696, 0.5136, 0.5932], ["C", "2i", 0.1816, 0.081, 0.4812], ["C", "2i", 0.1943, 0.1455, 0.364], ["C", "2i", 0.2223, 0.6337, 0.3521], ["C", "2i", 0.232, 0.3224, 0.7363], ["C", "2i", 0.3103, 0.4362, 0.4993], ["C", "2i", 0.3338, 0.4998, 0.3782], ["C", "2i", 0.38, 0.2404, 0.6503], ["C", "2i", 0.4194, 0.2972, 0.5319], ["P", "2i", 0.2159, 0.0392, 0.0739], ["P", "2i", 0.2771, 0.5759, 0.9475], ["O", "2i", 0.0245, 0.0328, 0.1571], ["O", "2i", 0.1375, 0.6672, 0.8769], ["O", "2i", 0.1829, 0.5388, 0.0778], ["O", "2i", 0.2286, 0.0202, 0.9424], ["O", "2i", 0.2511, 0.201, 0.0771], ["O", "2i", 0.3451, 0.8861, 0.7111], ["O", "2i", 0.3576, 0.9187, 0.1212], ["O", "2i", 0.3779, 0.7096, 0.9353], ["O", "2i", 0.4052, 0.4389, 0.8816]], "relaxed_in": "r²SCAN+rVV10", "starting_structure": "a measured one from the Crystallography Open Database"}, "values": {"sites": {"N1": {"Vzz_1e21_V_per_m2": -6.01, "asymmetry": 0.04, "isotope": "14N", "quadrupole_coupling_size_MHz": 2.97, "highest_NQR_line_MHz": 2.26}, "N2": {"Vzz_1e21_V_per_m2": -7.01, "asymmetry": 0.07, "isotope": "14N", "quadrupole_coupling_size_MHz": 3.47, "highest_NQR_line_MHz": 2.66}, "H1": {"Vzz_1e21_V_per_m2": 2.66, "asymmetry": 0.04, "isotope": "2H", "quadrupole_coupling_size_MHz": 0.184, "highest_NQR_line_MHz": 0.14}, "H2": {"Vzz_1e21_V_per_m2": 2.75, "asymmetry": 0.06, "isotope": "2H", "quadrupole_coupling_size_MHz": 0.19, "highest_NQR_line_MHz": 0.146}, "H3": {"Vzz_1e21_V_per_m2": 2.83, "asymmetry": 0.07, "isotope": "2H", "quadrupole_coupling_size_MHz": 0.196, "highest_NQR_line_MHz": 0.15}, "H4": {"Vzz_1e21_V_per_m2": 2.92, "asymmetry": 0.05, "isotope": "2H", "quadrupole_coupling_size_MHz": 0.202, "highest_NQR_line_MHz": 0.154}, "H5": {"Vzz_1e21_V_per_m2": 2.73, "asymmetry": 0.08, "isotope": "2H", "quadrupole_coupling_size_MHz": 0.189, "highest_NQR_line_MHz": 0.145}, "H6": {"Vzz_1e21_V_per_m2": 2.85, "asymmetry": 0.05, "isotope": "2H", "quadrupole_coupling_size_MHz": 0.197, "highest_NQR_line_MHz": 0.15}, "H7": {"Vzz_1e21_V_per_m2": 2.87, "asymmetry": 0.07, "isotope": "2H", "quadrupole_coupling_size_MHz": 0.198, "highest_NQR_line_MHz": 0.152}, "H8": {"Vzz_1e21_V_per_m2": 2.71, "asymmetry": 0.06, "isotope": "2H", "quadrupole_coupling_size_MHz": 0.187, "highest_NQR_line_MHz": 0.143}, "Zn1": {"Vzz_1e21_V_per_m2": 5.06, "asymmetry": 0.29, "isotope": "67Zn", "quadrupole_coupling_size_MHz": 14.9, "highest_NQR_line_MHz": 4.41}, "Zn2": {"Vzz_1e21_V_per_m2": -4.71, "asymmetry": 0.98, "isotope": "67Zn", "quadrupole_coupling_size_MHz": 13.9, "highest_NQR_line_MHz": 3.69}, "V": {"Vzz_1e21_V_per_m2": 6.9, "asymmetry": 0.1, "Vzz_axis": "towards a neighbouring O", "isotope": "51V", "quadrupole_coupling_size_MHz": 8.67, "highest_NQR_line_MHz": 1.86}, "C1": {"Vzz_1e21_V_per_m2": 4.19, "asymmetry": 0.16}, "C2": {"Vzz_1e21_V_per_m2": -2.29, "asymmetry": 0.93}, "C3": {"Vzz_1e21_V_per_m2": 2.91, "asymmetry": 0.17}, "C4": {"Vzz_1e21_V_per_m2": 2.18, "asymmetry": 0.92}, "C5": {"Vzz_1e21_V_per_m2": 2.89, "asymmetry": 0.14}, "C6": {"Vzz_1e21_V_per_m2": 3.4, "asymmetry": 0.79}, "C7": {"Vzz_1e21_V_per_m2": 3.02, "asymmetry": 0.4}, "C8": {"Vzz_1e21_V_per_m2": 3.48, "asymmetry": 0.69}, "C9": {"Vzz_1e21_V_per_m2": 2.88, "asymmetry": 0.12}, "C10": {"Vzz_1e21_V_per_m2": 3.07, "asymmetry": 0.36}, "C11": {"Vzz_1e21_V_per_m2": 3.05, "asymmetry": 0.13}, "C12": {"Vzz_1e21_V_per_m2": 3.86, "asymmetry": 0.16}, "P1": {"Vzz_1e21_V_per_m2": -1.52, "asymmetry": 0.33}, "P2": {"Vzz_1e21_V_per_m2": 3.51, "asymmetry": 0.54}, "O1": {"Vzz_1e21_V_per_m2": 9.47, "asymmetry": 0.36, "isotope": "17O", "quadrupole_coupling_size_MHz": 5.86, "highest_NQR_line_MHz": 1.72}, "O2": {"Vzz_1e21_V_per_m2": -7.71, "asymmetry": 0.98, "isotope": "17O", "quadrupole_coupling_size_MHz": 4.78, "highest_NQR_line_MHz": 1.27}, "O3": {"Vzz_1e21_V_per_m2": 9.28, "asymmetry": 0.3, "isotope": "17O", "quadrupole_coupling_size_MHz": 5.74, "highest_NQR_line_MHz": 1.69}, "O4": {"Vzz_1e21_V_per_m2": 9.72, "asymmetry": 0.34, "isotope": "17O", "quadrupole_coupling_size_MHz": 6.01, "highest_NQR_line_MHz": 1.77}, "O5": {"Vzz_1e21_V_per_m2": 8.72, "asymmetry": 0.96, "isotope": "17O", "quadrupole_coupling_size_MHz": 5.4, "highest_NQR_line_MHz": 1.44}, "O6": {"Vzz_1e21_V_per_m2": -0.78, "asymmetry": 0.32, "isotope": "17O", "quadrupole_coupling_size_MHz": 0.484, "highest_NQR_line_MHz": 0.142}, "O7": {"Vzz_1e21_V_per_m2": 9.44, "asymmetry": 0.41, "isotope": "17O", "quadrupole_coupling_size_MHz": 5.84, "highest_NQR_line_MHz": 1.7}, "O8": {"Vzz_1e21_V_per_m2": 7.68, "asymmetry": 0.98, "isotope": "17O", "quadrupole_coupling_size_MHz": 4.75, "highest_NQR_line_MHz": 1.26}, "O9": {"Vzz_1e21_V_per_m2": 8.81, "asymmetry": 0.23, "isotope": "17O", "quadrupole_coupling_size_MHz": 5.45, "highest_NQR_line_MHz": 1.62}}}, "ground_state": {"method": "r²SCAN+rVV10", "program": "dft", "energy_above_hull_meV_per_atom": 142, "magnetic_order": "ferromagnetic", "kind_of_order_is_decided_in_this_method": false}, "notes_on_the_results": {"notes": ["By Löwdin's projections, V's d orbitals hold 3.30 electrons, and dxy + dx²−y² − (dxz + dyz)/2 − dz² is +0.27, with z along the axis of Vzz. These counts move charge from anions to cations, so they compare only between sites with like neighbours, and to about 0.03 electron. A positive imbalance makes Vzz more positive, but uneven p orbitals, which aren't counted, often outweigh it.", "Where the asymmetry is near 1, Vzz's sign and axis say little.", "The remaining notes are on the crystal's structure and ground state.", "The magnetic order is undecided, since the lowest states are too close to rank with confidence."]}, "run_times": {"this_property": ["r²SCAN+rVV10 single point with electric field gradients (72 atoms, 60 k-points, spin-polarised): 2.7 min on 16 vCPUs (AMD EPYC).", "r²SCAN+rVV10 single point (72 atoms, 60 k-points, spin-polarised): 3.6 min on 16 vCPUs (AMD EPYC).", "Together these used 1.7 vCPU-hours."]}}